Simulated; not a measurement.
{"series": "Responses to fields and strains: Wurtzites with 6 Y on cation sites, in a cell of 48 formula units, stress-free", "what_changes": "the host", "about": "These values are gathered from the members' own records, and the series may have further members that aren't given here. A pair of members is compared in the methods that have both. The methods disagree on it if two put it in opposite orders, each by more than any stated margin, and it's otherwise too close to tell if one is within that margin. Signs are counted likewise. A percentage is null where the mean size is within the margin. Agreement between methods doesn't show that they're right.", "quantities": [{"quantity": "the wurtzite phase's static permittivity along c", "methods_and_checks": [{"for": ["Al0.75Sc0.25N", "Al0.67Sc0.33N", "Al0.83Sc0.17N"], "about": "DFT, for one domain at 0 K, from structures that the learned potential PET-MAD proposed. Each functional has its own relaxations. Against measurements, the static permittivity of stress-free cells in r²SCAN+rVV10 had errors of −35 to +15% (9 values) in AlN and its alloys."}, {"for": ["Ga0.75Sc0.25N"], "about": "DFT, for one domain at 0 K, from structures that the learned potential PET-MAD proposed. Each functional has its own relaxations. Against measurements, the static permittivity of stress-free cells in r²SCAN+rVV10 had errors of +0 to +1% (2 values) in GaN."}], "members": [{"member": "Al0.75Sc0.25N", "r²SCAN+rVV10": 14.22, "r²SCAN": 14.22, "PBEsol": 15.28, "LDA": 15.04, "HSE06": 14.08}, {"member": "Al0.67Sc0.33N", "r²SCAN+rVV10": 15.14, "r²SCAN": 15.06, "PBEsol": 16.39, "LDA": 16.23, "HSE06": 14.96}, {"member": "Al0.83Sc0.17N", "r²SCAN+rVV10": 12.8, "r²SCAN": 12.81, "PBEsol": 13.69, "LDA": 13.44, "HSE06": 12.68}, {"member": "Ga0.75Sc0.25N", "r²SCAN+rVV10": 15.09, "r²SCAN": 15.09, "PBEsol": 16.03, "LDA": 15.69, "HSE06": 14.53}], "agreement": {"margin": 0.05, "all methods": {"on_each_member's_sign": {"agree": 4, "disagree": 0}, "on_each_pair's_order": {"agree": 5, "disagree": 0, "too_close_to_tell": 1}}, "r²SCAN against r²SCAN+rVV10": {"on_each_member's_sign": {"agree": 4, "disagree": 0}, "on_each_pair's_order": {"agree": 5, "disagree": 0, "too_close_to_tell": 1}, "mean_difference": -0.0175, "mean_absolute_difference_as_percent_of_the_mean_size": 0.2, "mean_absolute_difference_in_changes_between_members_as_percent_of_their_mean_size": 3.4}, "PBEsol against r²SCAN+rVV10": {"on_each_member's_sign": {"agree": 4, "disagree": 0}, "on_each_pair's_order": {"agree": 5, "disagree": 0, "too_close_to_tell": 1}, "mean_difference": 1.03, "mean_absolute_difference_as_percent_of_the_mean_size": 7.2, "mean_absolute_difference_in_changes_between_members_as_percent_of_their_mean_size": 15.2}, "LDA against r²SCAN+rVV10": {"on_each_member's_sign": {"agree": 4, "disagree": 0}, "on_each_pair's_order": {"agree": 5, "disagree": 0, "too_close_to_tell": 1}, "mean_difference": 0.787, "mean_absolute_difference_as_percent_of_the_mean_size": 5.5, "mean_absolute_difference_in_changes_between_members_as_percent_of_their_mean_size": 20.9}, "HSE06 against r²SCAN+rVV10": {"on_each_member's_sign": {"agree": 4, "disagree": 0}, "on_each_pair's_order": {"agree": 5, "disagree": 0, "too_close_to_tell": 1}, "mean_difference": -0.25, "mean_absolute_difference_as_percent_of_the_mean_size": 1.7, "mean_absolute_difference_in_changes_between_members_as_percent_of_their_mean_size": 17.2}}}, {"quantity": "the wurtzite phase's e33, in C/m²", "methods_and_checks": [{"for": ["Al0.75Sc0.25N", "Al0.67Sc0.33N", "Al0.83Sc0.17N"], "about": "DFT, for one domain at 0 K, from structures that the learned potential PET-MAD proposed. Each functional has its own relaxations. Against measurements, the constants e of stress-free cells in r²SCAN+rVV10 had errors of −13 to +24% (14 values) in AlN and its alloys."}, {"for": ["Ga0.75Sc0.25N"], "about": "DFT, for one domain at 0 K, from structures that the learned potential PET-MAD proposed. Each functional has its own relaxations. This quantity wasn't checked against measurements in GaN."}], "members": [{"member": "Al0.75Sc0.25N", "r²SCAN+rVV10": 2.57, "r²SCAN": 2.49, "PBEsol": 2.75, "LDA": 2.87, "HSE06": 2.59}, {"member": "Al0.67Sc0.33N", "r²SCAN+rVV10": 2.82, "r²SCAN": 2.7, "PBEsol": 3.03, "LDA": 3.19, "HSE06": 2.83}, {"member": "Al0.83Sc0.17N", "r²SCAN+rVV10": 2.27, "r²SCAN": 2.19, "PBEsol": 2.41, "LDA": 2.52, "HSE06": 2.29}, {"member": "Ga0.75Sc0.25N", "r²SCAN+rVV10": 2.24, "r²SCAN": 2.12, "PBEsol": 2.27, "LDA": 2.41, "HSE06": 2.15}], "agreement": {"margin": 0.015, "all methods": {"on_each_member's_sign": {"agree": 4, "disagree": 0}, "on_each_pair's_order": {"agree": 6, "disagree": 0}}, "r²SCAN against r²SCAN+rVV10": {"on_each_member's_sign": {"agree": 4, "disagree": 0}, "on_each_pair's_order": {"agree": 6, "disagree": 0}, "mean_difference": -0.1, "mean_absolute_difference_as_percent_of_the_mean_size": 4.0, "mean_absolute_difference_in_changes_between_members_as_percent_of_their_mean_size": 7.8}, "PBEsol against r²SCAN+rVV10": {"on_each_member's_sign": {"agree": 4, "disagree": 0}, "on_each_pair's_order": {"agree": 6, "disagree": 0}, "mean_difference": 0.14, "mean_absolute_difference_as_percent_of_the_mean_size": 5.7, "mean_absolute_difference_in_changes_between_members_as_percent_of_their_mean_size": 28.4}, "LDA against r²SCAN+rVV10": {"on_each_member's_sign": {"agree": 4, "disagree": 0}, "on_each_pair's_order": {"agree": 6, "disagree": 0}, "mean_difference": 0.273, "mean_absolute_difference_as_percent_of_the_mean_size": 11.0, "mean_absolute_difference_in_changes_between_members_as_percent_of_their_mean_size": 31.9}, "HSE06 against r²SCAN+rVV10": {"on_each_member's_sign": {"agree": 4, "disagree": 0}, "on_each_pair's_order": {"agree": 6, "disagree": 0}, "mean_difference": -0.01, "mean_absolute_difference_as_percent_of_the_mean_size": 1.4, "mean_absolute_difference_in_changes_between_members_as_percent_of_their_mean_size": 16.7}}}, {"quantity": "the wurtzite phase's d33 with its plane clamped, in pm/V", "methods_and_checks": [{"for": ["Al0.75Sc0.25N", "Al0.67Sc0.33N", "Al0.83Sc0.17N"], "about": "DFT, for one domain at 0 K, from structures that the learned potential PET-MAD proposed. Each functional has its own relaxations. Against measurements, the constants d of stress-free cells in r²SCAN+rVV10 had errors of −22 to +28% (9 values) in AlN and its alloys."}, {"for": ["Ga0.75Sc0.25N"], "about": "DFT, for one domain at 0 K, from structures that the learned potential PET-MAD proposed. Each functional has its own relaxations. This quantity wasn't checked against measurements in GaN."}], "members": [{"member": "Al0.75Sc0.25N", "r²SCAN+rVV10": 12.56, "r²SCAN": 12.11, "PBEsol": 15.05, "LDA": 15.14, "HSE06": 12.86}, {"member": "Al0.67Sc0.33N", "r²SCAN+rVV10": 15.47, "r²SCAN": 14.67, "PBEsol": 18.82, "LDA": 19.22, "HSE06": 15.74}, {"member": "Al0.83Sc0.17N", "r²SCAN+rVV10": 9.88, "r²SCAN": 9.46, "PBEsol": 11.58, "LDA": 11.77, "HSE06": 10.07}, {"member": "Ga0.75Sc0.25N", "r²SCAN+rVV10": 11.24, "r²SCAN": 10.63, "PBEsol": 12.23, "LDA": 12.37, "HSE06": 10.7}], "agreement": {"margin": 0.05, "all methods": {"on_each_member's_sign": {"agree": 4, "disagree": 0}, "on_each_pair's_order": {"agree": 6, "disagree": 0}}, "r²SCAN against r²SCAN+rVV10": {"on_each_member's_sign": {"agree": 4, "disagree": 0}, "on_each_pair's_order": {"agree": 6, "disagree": 0}, "mean_difference": -0.57, "mean_absolute_difference_as_percent_of_the_mean_size": 4.6, "mean_absolute_difference_in_changes_between_members_as_percent_of_their_mean_size": 7.2}, "PBEsol against r²SCAN+rVV10": {"on_each_member's_sign": {"agree": 4, "disagree": 0}, "on_each_pair's_order": {"agree": 6, "disagree": 0}, "mean_difference": 2.13, "mean_absolute_difference_as_percent_of_the_mean_size": 17.4, "mean_absolute_difference_in_changes_between_members_as_percent_of_their_mean_size": 43.5}, "LDA against r²SCAN+rVV10": {"on_each_member's_sign": {"agree": 4, "disagree": 0}, "on_each_pair's_order": {"agree": 6, "disagree": 0}, "mean_difference": 2.34, "mean_absolute_difference_as_percent_of_the_mean_size": 19.0, "mean_absolute_difference_in_changes_between_members_as_percent_of_their_mean_size": 47.3}, "HSE06 against r²SCAN+rVV10": {"on_each_member's_sign": {"agree": 4, "disagree": 0}, "on_each_pair's_order": {"agree": 6, "disagree": 0}, "mean_difference": 0.055, "mean_absolute_difference_as_percent_of_the_mean_size": 2.6, "mean_absolute_difference_in_changes_between_members_as_percent_of_their_mean_size": 14.4}}}, {"quantity": "the wurtzite phase's thickness coupling kt², in %", "methods_and_checks": [{"for": ["Al0.75Sc0.25N", "Al0.67Sc0.33N", "Al0.83Sc0.17N"], "about": "DFT, for one domain at 0 K, from structures that the learned potential PET-MAD proposed. Each functional has its own relaxations. Against measurements, the coupling of stress-free cells in r²SCAN+rVV10 had errors of −4 to +94% (7 values) in AlN and its alloys."}, {"for": ["Ga0.75Sc0.25N"], "about": "DFT, for one domain at 0 K, from structures that the learned potential PET-MAD proposed. Each functional has its own relaxations. This quantity wasn't checked against measurements in GaN."}], "members": [{"member": "Al0.75Sc0.25N", "r²SCAN+rVV10": 20.4, "r²SCAN": 19.3, "PBEsol": 23.4, "LDA": 24.6, "HSE06": 21.1}, {"member": "Al0.67Sc0.33N", "r²SCAN+rVV10": 24.6, "r²SCAN": 22.9, "PBEsol": 28.2, "LDA": 29.9, "HSE06": 25.2}, {"member": "Al0.83Sc0.17N", "r²SCAN+rVV10": 16.5, "r²SCAN": 15.5, "PBEsol": 18.7, "LDA": 20.0, "HSE06": 17.1}, {"member": "Ga0.75Sc0.25N", "r²SCAN+rVV10": 15.8, "r²SCAN": 14.4, "PBEsol": 16.4, "LDA": 17.7, "HSE06": 15.2}], "agreement": {"margin": 0.15, "all methods": {"on_each_member's_sign": {"agree": 4, "disagree": 0}, "on_each_pair's_order": {"agree": 6, "disagree": 0}}, "r²SCAN against r²SCAN+rVV10": {"on_each_member's_sign": {"agree": 4, "disagree": 0}, "on_each_pair's_order": {"agree": 6, "disagree": 0}, "mean_difference": -1.3, "mean_absolute_difference_as_percent_of_the_mean_size": 6.7, "mean_absolute_difference_in_changes_between_members_as_percent_of_their_mean_size": 7.9}, "PBEsol against r²SCAN+rVV10": {"on_each_member's_sign": {"agree": 4, "disagree": 0}, "on_each_pair's_order": {"agree": 6, "disagree": 0}, "mean_difference": 2.35, "mean_absolute_difference_as_percent_of_the_mean_size": 12.2, "mean_absolute_difference_in_changes_between_members_as_percent_of_their_mean_size": 32.3}, "LDA against r²SCAN+rVV10": {"on_each_member's_sign": {"agree": 4, "disagree": 0}, "on_each_pair's_order": {"agree": 6, "disagree": 0}, "mean_difference": 3.72, "mean_absolute_difference_as_percent_of_the_mean_size": 19.3, "mean_absolute_difference_in_changes_between_members_as_percent_of_their_mean_size": 36.0}, "HSE06 against r²SCAN+rVV10": {"on_each_member's_sign": {"agree": 4, "disagree": 0}, "on_each_pair's_order": {"agree": 6, "disagree": 0}, "mean_difference": 0.325, "mean_absolute_difference_as_percent_of_the_mean_size": 3.2, "mean_absolute_difference_in_changes_between_members_as_percent_of_their_mean_size": 12.9}}}, {"quantity": "the wurtzite phase's C33, in GPa", "methods_and_checks": [{"for": ["Al0.75Sc0.25N", "Al0.67Sc0.33N", "Al0.83Sc0.17N"], "about": "DFT, for one domain at 0 K, from structures that the learned potential PET-MAD proposed. Each functional has its own relaxations. Against measurements, the stiffness of stress-free cells in r²SCAN+rVV10 had errors of −16 to +14% (19 values) in AlN and its alloys."}, {"for": ["Ga0.75Sc0.25N"], "about": "DFT, for one domain at 0 K, from structures that the learned potential PET-MAD proposed. Each functional has its own relaxations. Against measurements, the stiffness of stress-free cells in r²SCAN+rVV10 had errors of −2 to +5% (5 values) in GaN."}], "members": [{"member": "Al0.75Sc0.25N", "r²SCAN+rVV10": 205.0, "r²SCAN": 205.0, "PBEsol": 183.0, "LDA": 190.0, "HSE06": 202.0}, {"member": "Al0.67Sc0.33N", "r²SCAN+rVV10": 182.0, "r²SCAN": 184.0, "PBEsol": 161.0, "LDA": 166.0, "HSE06": 180.0}, {"member": "Al0.83Sc0.17N", "r²SCAN+rVV10": 230.0, "r²SCAN": 232.0, "PBEsol": 208.0, "LDA": 214.0, "HSE06": 228.0}, {"member": "Ga0.75Sc0.25N", "r²SCAN+rVV10": 199.0, "r²SCAN": 200.0, "PBEsol": 186.0, "LDA": 195.0, "HSE06": 201.0}], "agreement": {"margin": 1.5, "all methods": {"on_each_member's_sign": {"agree": 4, "disagree": 0}, "on_each_pair's_order": {"agree": 5, "disagree": 1}}, "r²SCAN against r²SCAN+rVV10": {"on_each_member's_sign": {"agree": 4, "disagree": 0}, "on_each_pair's_order": {"agree": 6, "disagree": 0}, "mean_difference": 1.25, "mean_absolute_difference_as_percent_of_the_mean_size": 0.6, "mean_absolute_difference_in_changes_between_members_as_percent_of_their_mean_size": 4.7}, "PBEsol against r²SCAN+rVV10": {"on_each_member's_sign": {"agree": 4, "disagree": 0}, "on_each_pair's_order": {"agree": 5, "disagree": 1}, "mean_difference": -19.5, "mean_absolute_difference_as_percent_of_the_mean_size": 9.6, "mean_absolute_difference_in_changes_between_members_as_percent_of_their_mean_size": 18.7}, "LDA against r²SCAN+rVV10": {"on_each_member's_sign": {"agree": 4, "disagree": 0}, "on_each_pair's_order": {"agree": 5, "disagree": 1}, "mean_difference": -12.8, "mean_absolute_difference_as_percent_of_the_mean_size": 6.2, "mean_absolute_difference_in_changes_between_members_as_percent_of_their_mean_size": 24.7}, "HSE06 against r²SCAN+rVV10": {"on_each_member's_sign": {"agree": 4, "disagree": 0}, "on_each_pair's_order": {"agree": 5, "disagree": 0, "too_close_to_tell": 1}, "mean_difference": -1.25, "mean_absolute_difference_as_percent_of_the_mean_size": 1.1, "mean_absolute_difference_in_changes_between_members_as_percent_of_their_mean_size": 10.0}}}]}